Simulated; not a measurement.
{"formula": "CaCoF5", "space_group": "C2/c", "property": "phonon spectrum", "method": {"name": "harmonic phonons by finite displacements in r²SCAN+U", "program": "Our DFT code for the forces and phonopy 4.13 for the interpolation, with our own scripts for the force constants and sums", "known_error": "In our tests of r²SCAN, 11 of 136 crystals with a measured structure had an imaginary mode, and in 7 crystals whose lowest mode was at 20i to 73i cm⁻¹, VASP's lay within 9 cm⁻¹ of it."}, "notes": ["The force constants are from frozen waves at 8 distinct wavevectors, on a superlattice that is at least 11 Å across.", "Its magnetic state has less symmetry than its space group, as has any distortion that comes with it, which can split modes, and where it makes two kinds of one named point, the softer is listed.", "The LO–TO splitting is from Born charges and ε∞ found by perturbation theory in our DFT code with PBEsol+U, on the crystal as relaxed in PBEsol+U, with a U of 3.32 eV on Co, so the longitudinal modes and the highest frequency are less sure than the rest.", "The optical frequencies at Γ are without the shift of the longitudinal modes.", "The zone's boundary is listed only where a wave doubles the cell.", "The dispersion's lines are in the reciprocal axes of the conventional cell, and run from Γ up to the wave that doubles the primitive cell. A point with * is interpolated, which is least sure for the lowest branches, and can make a real mode imaginary. At ζ = 0 the longitudinal modes have their shift for that direction. The moments make some equivalent directions unlike. Each line is only one of those, and its indices don't say which.", "A negative frequency is an imaginary one.", "Wavevectors q are in the reciprocal axes of the conventional cell.", "The remaining notes are on the crystal's structure and ground state.", "In our tests on five chlorides and bromides, the gap in r²SCAN with a U was up to 1.5 eV too narrow. We have tested no fluoride, whose gap may be several eV too narrow.", "r²SCAN+U can choose the wrong magnetic order, or give one to a crystal that really has none."], "caution": "Some of these results are doubtful; see the notes after them.", "values": {"has_imaginary_modes": null, "highest_frequency_cm-1": 688, "optical_frequencies_at_gamma_cm-1": [32, 41, 66, 108, 126, 132, 159, 164, 166, 180, 188, 194, 203, 224, 228, 233, 235, 238, 241, 246, 251, 261, 269, 279, 292, 298, 306, 309, 391, 426, 429, 431, 442, 452, 494, 567, 576, 595, 602], "highest_longitudinal_frequency_at_gamma_cm-1": 688, "frequencies_at_zone_boundary_cm-1": {"q = (1/2, 1/2, 0)": [-8, 73, 79, 83, 97, 110, 112, 123, 140, 152, 156, 161, 170, 174, 184, 186, 192, 213, 215, 229, 234, 259, 261, 264, 266, 278, 282, 303, 312, 325, 326, 382, 390, 417, 470, 470, 495, 500, 566, 585, 599, 636], "q = (1, 0, 0)": [41, 48, 51, 71, 84, 100, 106, 128, 130, 154, 155, 175, 178, 191, 195, 200, 204, 218, 224, 231, 237, 239, 243, 250, 257, 274, 280, 292, 308, 315, 349, 396, 427, 431, 444, 453, 479, 494, 589, 590, 594, 601], "q = (0, 0, 1/2)": [52, 52, 74, 75, 77, 77, 107, 107, 128, 128, 166, 166, 182, 182, 209, 209, 221, 221, 233, 233, 242, 242, 250, 250, 278, 278, 285, 285, 302, 302, 362, 362, 429, 429, 444, 444, 485, 485, 594, 594, 611, 611], "q = (1/2, 1/2, 1/2)": [62, 79, 80, 90, 97, 106, 114, 124, 129, 133, 154, 159, 171, 178, 195, 197, 227, 231, 231, 235, 239, 241, 245, 249, 254, 258, 296, 300, 316, 320, 342, 349, 396, 416, 461, 474, 496, 505, 585, 597, 602, 608], "q = (1, 0, 1/2)": [74, 74, 86, 86, 93, 93, 126, 126, 147, 147, 160, 160, 175, 175, 185, 185, 214, 214, 220, 220, 231, 231, 248, 248, 279, 279, 297, 297, 321, 321, 350, 350, 436, 436, 446, 446, 479, 479, 585, 585, 616, 616]}, "dispersion_cm-1": {"(ζ, 0, 0)": {"ζ = 0": [0, 0, 0, 32, 41, 66, 109, 126, 132, 159, 164, 166, 180, 188, 194, 203, 228, 233, 235, 238, 241, 246, 251, 261, 269, 270, 279, 293, 298, 309, 323, 391, 426, 429, 431, 442, 452, 494, 576, 595, 602, 688], "ζ = 1/2*": [32, 36, 38, 69, 71, 93, 107, 127, 133, 143, 155, 166, 175, 192, 197, 197, 205, 231, 231, 237, 239, 241, 252, 257, 270, 275, 291, 303, 303, 312, 313, 392, 427, 431, 438, 446, 478, 494, 570, 575, 603, 661], "ζ = 1": [41, 48, 51, 71, 84, 100, 106, 128, 130, 154, 155, 175, 178, 191, 195, 200, 204, 218, 224, 231, 237, 239, 243, 250, 257, 274, 280, 292, 308, 315, 349, 396, 427, 431, 444, 453, 479, 494, 589, 590, 594, 601]}, "(0, ζ, 0)": {"ζ = 0": [0, 0, 0, 32, 41, 66, 108, 128, 132, 159, 164, 180, 188, 194, 196, 203, 224, 228, 233, 235, 238, 241, 247, 253, 261, 279, 292, 298, 303, 306, 309, 399, 426, 429, 431, 452, 494, 545, 567, 576, 601, 602], "ζ = 1/2*": [38, 62, 77, 80, 89, 110, 124, 127, 140, 147, 158, 162, 169, 172, 184, 192, 213, 213, 223, 234, 235, 240, 249, 255, 261, 265, 267, 313, 318, 329, 335, 381, 390, 428, 452, 470, 500, 537, 579, 586, 593, 595], "ζ = 1": [41, 48, 51, 71, 84, 100, 106, 128, 130, 154, 155, 175, 178, 191, 195, 200, 204, 218, 224, 231, 237, 239, 243, 250, 257, 274, 280, 292, 308, 315, 349, 396, 427, 431, 444, 453, 479, 494, 589, 590, 594, 601]}, "(0, 0, ζ)": {"ζ = 0": [0, 0, 0, 32, 41, 66, 109, 126, 148, 159, 164, 166, 180, 188, 197, 203, 227, 228, 233, 235, 241, 243, 246, 251, 261, 269, 279, 298, 305, 309, 350, 391, 426, 429, 442, 445, 452, 526, 576, 595, 602, 615], "ζ = 1/4*": [36, 44, 45, 55, 61, 76, 102, 121, 132, 151, 153, 166, 183, 197, 202, 214, 219, 223, 228, 233, 236, 240, 255, 261, 264, 271, 279, 299, 300, 307, 352, 380, 428, 429, 443, 445, 462, 511, 585, 596, 605, 615], "ζ = 1/2": [52, 52, 74, 75, 77, 77, 107, 107, 128, 128, 166, 166, 182, 182, 209, 209, 221, 221, 233, 233, 242, 242, 250, 250, 278, 278, 285, 285, 302, 302, 362, 362, 429, 429, 444, 444, 485, 485, 594, 594, 611, 611]}}, "density_of_states": {"bin_width_cm-1": 40, "percent_of_modes": [1, 7, 9, 9, 10, 13, 12, 8, 4, 3, 4, 5, 4, 0, 6, 4, 0, 0], "percent_imaginary": "<0.1"}, "mean_frequency_cm-1": null, "zero_point_energy_meV_per_atom": null, "vibrational_entropy_J_per_K_mol_atoms": null, "isochoric_heat_capacity_J_per_K_mol_atoms": null}, "structure": {"cell": {"a": 8.965, "b": 6.466, "c": 7.583, "beta": 115.08}, "sites": [["Ca", "4e", 0, 0.4538, 0.25], ["Co", "4a", 0, 0, 0], ["F", "4e", 0, 0.0823, 0.25], ["F", "8f", 0.0125, 0.2984, 0.9704], ["F", "8f", 0.2244, 0.0206, 0.6161]], "relaxed_in": "r²SCAN+U (U = 2.3 eV on Co)", "starting_structure": "a calculated one from the Materials Project"}, "ground_state": {"method": "r²SCAN+U", "program": "our DFT code", "energy_above_hull_meV_per_atom": 0, "magnetic_order": "antiferromagnetic"}, "notes_on_the_results": {"notes": ["It isn't settled whether any mode is imaginary. The lowest calculated mode is 8i cm⁻¹ at q = (1/2, 1/2, 0). That mode's stiffness is within the calculation's noise of zero. It has 100% of its kinetic energy on F. F moves furthest.", "The sums over the modes don't count as values, since they need every mode to be real, which is in doubt. With every imaginary mode taken as a real one of the same size, the sums over the zone give a mean frequency of 273 cm⁻¹, a zero-point energy of 50.9 meV per atom, and at 298 K an entropy of 24.9 and a heat capacity of 21.1 J/(K·mol of atoms).", "The forces are those of its calculated antiferromagnetic order at 0 K."]}, "run_times": {"this_property": ["Our DFT code, r²SCAN+U single point, 207 runs (spin-polarised): from 18 s (28 atoms, 48 k-points) to 67 s (56 atoms, 24 k-points) on 16 vCPUs (AMD EPYC), summing to 2.2 h.", "Our DFT code, PBEsol+U single point, 3 runs (28 atoms, spin-polarised): from 10 s (24 k-points) to 35 s (120 k-points) on 16 vCPUs (AMD EPYC), summing to 56 s.", "Our DFT code, PBEsol+U search for the lowest filling of the orbitals (28 atoms, 8 k-points, spin-polarised, light settings): 16 s on 4 vCPUs (AMD EPYC).", "Our DFT code, PBEsol+U relaxation (28 atoms, 24 k-points, spin-polarised, 5 steps): 16 s on 16 vCPUs (AMD EPYC).", "Our DFT code, PBEsol+U single point with band energies, 2 runs (28 atoms, 120 k-points, spin-polarised): 38 s (bands at 47 k-points) and 51 s (bands at 108 k-points) on 16 vCPUs (AMD EPYC).", "Our DFT code, PBEsol+U DFPT permittivity and Born charges with their ground state (28 atoms, 48 k-points, further k-points of its own for the field's response, spin-polarised): 2.2 min on 16 vCPUs (AMD EPYC).", "phonopy, phonon spectrum and thermal properties from given force constants (14 atoms): 6 s on 4 vCPUs (AMD EPYC).", "phonopy, phonon density of states from given force constants (14 atoms): 3 s on 4 vCPUs (AMD EPYC).", "phonopy, phonon dispersion from given force constants (14 atoms): 2 s on 4 vCPUs (AMD EPYC).", "Together these used 37 vCPU-hours."]}}